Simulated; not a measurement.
{"material": "Pm-3m FeNi₃(100) on I4₁md NbP(001)", "family": "joints between two conductors", "design": {"substrate": "NbP", "film": "FeNi3", "fit": 1}, "method": "One abrupt interface between two stoichiometric slabs in vacuum, at 0 K, with the film strained to the substrate. Indices are on the axes of each space group's standard setting. Each crystal was relaxed beforehand in r²SCAN+rVV10 in VASP. The learned potential PET-MAD ranked its faces and endings, and with D3 chose the arrangement, and but for magnetic metals and some other magnets set the film's thinning and inner displacements and each slab's far face, which DFT holds as they are. On earlier builds of our DFT code (PAW, 480 eV, dipole correction), r²SCAN+rVV10 first relaxed up to 6 Å on each side of the interface, and the same atoms of each slab alone, for up to three pairs of endings. The reported pair is the one that then had the highest work of separation less the cost of its two cuts, which is the potential's less what the bare slabs gain in DFT. The (001) of NbP is cut with its metal outermost. Wherever its bare slab's outer plane isn't yet wholly of P, the method starts that slab again with its outer bilayer slid and turned over, so that each Nb lies over an atom of P in the next bilayer, and each P over one of Nb. The film is then joined to the substrate again. PET-MAD, with D3, tries 48 placings of the two relaxed slabs as rigid bodies, and r²SCAN+rVV10 relaxes the best. That cell ends 1.45 J/m² below the first, so it's reported, and its positions from the learned potential are that placing's. In the reported joined cell, NbP's outer plane is wholly of P. The other bare slab is the search's own, and may not be its lowest.", "check_against_measurements": {"summary": "The works were compared with published values for 30 pairs. The 6 pairs of solid elements, whose values rest on estimated surface energies, were 0.27 J/m² off (root mean square), but the 24 of a metal on a carbide, nitride or boride, mostly measured as liquid drops and then raised by 28% (the median by which the solid metals' calculated surface energies exceed their liquids' measured surface tensions), were 1.3 J/m² too high on average, and their differences hardly beat predicting none (1.15 against 1.26 J/m²). The work functions of 41 faces, nearly all of elements, were 0.31 eV off, and 0.11 eV too low on average. Works between other compounds, and the distance, are unchecked. About a fifth of the library was added after this comparison: most of its magnets, ordered alloys and semimetals, every crystal of over 24 atoms, and those with Pr, Nd or a noble gas.", "properties": {"work of separation": {"bar": "missed, with an error in a change of 1.18 J/m², against a bar of 0.45 and 1.44 for predicting no change", "least_change_taken_as_resolved": "1.45 J/m²"}, "contact potential": {"bar": "missed, with an error in a change of 0.41 eV, against a bar of 0.30 and 0.82 for predicting no change", "least_change_taken_as_resolved": "0.45 eV"}}}, "warnings": ["Nothing tests how far the two crystals would react in time, or whether this interface could be grown. Other faces, endings or oxygen contents can give very different values."], "caution": "Some of these results are doubtful; see the notes after them.", "substrate": {"formula": "NbP", "space_group": "I4_1md", "lattice_lengths_A": [3.334, 3.334, 11.399], "face": "(001)", "cells_in_the_ending": 1, "outer_planes_before_relaxing": "Nb, P at 0.9 Å, Nb at 2.8 Å", "on_the_relaxed_bare_face": "each element's outermost atom lies at a depth of 0.0 Å for P and 0.9 Å for Nb", "bare_work_function_eV": 4.6}, "film": {"formula": "FeNi3", "space_group": "Pm-3m", "lattice_lengths_A": [3.505, 3.505, 3.505], "face": "(100)", "cells_in_the_ending": 1, "outer_planes_before_relaxing": "Ni₂, FeNi at 1.8 Å", "on_the_relaxed_bare_face": "each element's outermost atom lies at a depth of 0.0 Å for Ni and 1.8 Å for Fe", "note": "The lattice lengths are the unstrained crystal's, and the bare levels the strained film's.", "bare_work_function_eV": 4.99}, "fit": "1 cell of FeNi₃(100) on 1 of NbP(001), with [001] along [010], in 11.1 Å² and 26 atoms; the film is strained by −4.9% and −4.9% in the plane and +5.3% along its normal", "values": {"work_of_separation_J_per_m2": 4.86, "shortest_distance_across_A": 2.23, "contact_potential_eV": 0.4}, "standard_errors": {}, "definitions": {"work_of_separation_J_per_m2": "The energy to part the interface into two relaxed slabs, with the film still strained.", "shortest_distance_across_A": "The shortest distance between an atom of the substrate and one of the film.", "contact_potential_eV": "The film's work function less the substrate's, on the bare faces that join."}, "search": ["the learned potential PET-MAD, with D3's dispersion, relaxed 32 placings of 2 pairs of endings, and has a work of separation of 5.50 J/m² for the first joined cell, against its own bare slabs", "NbP ends, before relaxing and in one cell of its face, in Nb, P at 0.9 Å, Nb at 2.8 Å", "FeNi₃ ends, before relaxing and in one cell of its face, in Ni₂, FeNi at 1.8 Å", "the potential has no spin, and was given Cr in place of Fe", "in the search, ferromagnetic FeNi₃ kept its bulk's structure throughout"], "other_endings": ["ranked 0.26 J/m² behind, before the first pair was started again, was the pair with FeNi₃ ending in FeNi, Ni₂ at 1.8 Å", "only the first pair of endings was started again, so the others' values aren't given", "another pair of endings tied with the first, in that ranking or in the potential's alone"], "bonding": "shortest distance across 2.23 Å (Ni–P, the film's atom first); contacts within 1.17 times their covalent radii and 0.7 Å of both atoms' shortest: Ni–P 36.0 per nm² at 2.23 Å, Ni–Nb 36.0 per nm² at 2.90 Å", "structure": {"cell_A": [[3.334, 0.0, 0.0], [0.0, 3.334, 0.0], [0.0, 0.0, 40.32]], "symbols": "P Nb P Nb P Nb P Nb P Nb Fe Ni Ni Ni Fe Ni Ni Ni Fe Ni Ni Ni Fe Ni Ni Ni", "substrate_atoms": 10, "positions_from_the_learned_potential_A": [[1.67, 1.66, 6.91], [0.0, 3.33, 7.79], [0.0, 1.66, 9.73], [1.67, 3.33, 10.69], [0.0, 0.0, 12.58], [1.67, 1.67, 13.52], [1.67, 0.0, 15.42], [0.0, 1.67, 16.31], [0.0, 1.67, 19.01], [1.67, 3.33, 18.14], [1.67, 3.33, 33.41], [0.0, 1.67, 33.41], [0.0, 3.33, 31.57], [1.67, 1.67, 31.57], [1.67, 3.33, 29.72], [0.0, 1.67, 29.72], [0.0, 3.33, 27.88], [1.67, 1.67, 27.88], [1.67, 3.33, 26.03], [0.0, 1.67, 26.03], [0.0, 3.33, 24.18], [1.67, 1.67, 24.18], [1.67, 3.33, 22.3], [0.0, 1.67, 22.36], [0.0, 3.33, 20.54], [1.67, 1.67, 20.54]], "relaxed_positions_A": [[1.67, 1.66, 6.91], [0.0, 3.33, 7.79], [0.0, 1.66, 9.73], [1.67, 3.33, 10.69], [0.0, 0.0, 12.58], [1.67, 1.67, 13.52], [1.67, 0.0, 15.42], [-0.0, 1.67, 16.3], [-0.0, 1.67, 19.02], [1.67, 3.33, 18.13], [1.67, 3.33, 33.43], [-0.0, 1.67, 33.43], [-0.0, 3.33, 31.59], [1.67, 1.67, 31.59], [1.67, 3.33, 29.74], [-0.0, 1.67, 29.74], [-0.0, 3.33, 27.89], [1.67, 1.67, 27.89], [1.67, 3.33, 26.05], [-0.0, 1.67, 26.05], [-0.0, 3.33, 24.21], [1.67, 1.67, 24.21], [1.67, 3.33, 22.34], [-0.0, 1.67, 22.41], [-0.0, 3.33, 20.5], [1.67, 1.67, 20.51]], "largest_force_eV_per_A": 0.024}, "notes_on_the_results": {"warnings": ["The joined cell has rearranged, moving an atom of Nb in NbP by 2.0 Å, and another search could end elsewhere.", "Alone, the slab of NbP has rearranged, moving an atom of Nb by 2.0 Å, much as in the joined cell. Its bare levels are that slab's, and the work is measured against it.", "The new slab is one more start, and not a search of the face's reconstructions, and the second joined cell is one more placing. A lower joined cell would have a higher work, and could have another line-up and dipole. The comparison with measurements had each search's own bare slabs and joined cell, so it doesn't test a work that is found this way.", "The pairs of endings were ranked before this one was started again, and another could come first if it were too. The standard errors don't allow for that, or for a tie between endings."]}, "run_times": ["structure search with the learned potential PET-MAD and D3 (26 atoms): 74 s on 16 vCPUs (Intel Xeon).", "r²SCAN+rVV10 relaxation of a slab in our DFT code, 5 runs (10 to 26 atoms): 18 to 99 s each on 16 vCPUs (AMD EPYC).", "r²SCAN+rVV10 single point of a slab in our DFT code, 5 runs (10 to 26 atoms): 6 to 132 s each on 16 vCPUs (AMD EPYC).", "r²SCAN+rVV10 single point of a slab, with spin, in our DFT code, 2 runs (26 atoms): 86 to 105 s each on 16 vCPUs (AMD EPYC).", "r²SCAN+rVV10 single point of a slab in our DFT code, 2 runs (10 atoms): 12 to 27 s each on 8 vCPUs (AMD EPYC, Intel Xeon).", "r²SCAN+rVV10 single point of a slab, with spin, in our DFT code (16 atoms): 72 s on 8 vCPUs (AMD EPYC).", "r²SCAN+rVV10 relaxation of a slab in our DFT code (10 atoms): 25 s on 8 vCPUs (AMD EPYC).", "search of a film's placings with the learned potential PET-MAD and D3 (26 atoms): 26 s on 16 vCPUs (Intel Xeon).", "r²SCAN+rVV10 relaxation of a slab in our DFT code (26 atoms): 226 s on 16 vCPUs (Intel Xeon)."]}